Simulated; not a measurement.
{"formula": "Rb", "space_group": "Im-3m", "property": "a first look at the mean thermal expansion and, from orthorhombic up, each axis's", "method": {"name": "quasi-harmonic phonons in a learned potential, starting from the crystal as relaxed in r²SCAN", "program": "the learned potential PET-OMat", "settings": {"potential": "PET-OMat"}, "run_in": "PET-OMat", "in_general": "The potential, not DFT, relaxes the crystal, whose phonons are calculated with it pulled and pushed. Grüneisen's relation gives the expansion, at the volume of 0 K. A potential's phonons can change erratically with strain. Which axis expands most is often wrong. The potential gives the forces and stresses. Our own scripts relax the crystal and take its compliance and force constants by finite differences, phonopy interpolates those, and the scripts sum over the modes."}, "values": {"mean_linear_thermal_expansion_at_300_K_by_a_learned_potential_in_10⁻⁶/K": null, "mean_linear_thermal_expansion_from_300_to_1000_K_by_a_learned_potential_in_10⁻⁶/K": null, "mean_Grüneisen_parameter_at_300_K_by_a_learned_potential": null, "thermal_pressure_coefficient_at_300_K_by_a_learned_potential_in_MPa/K": null, "Reuss_bulk_modulus_at_300_K_by_a_learned_potential_in_GPa": null, "heat_capacity_at_constant_pressure_at_300_K_by_a_learned_potential_in_J/(K·mol_of_atoms)": null, "thermal_expansion_along_a_at_300_K_by_a_learned_potential_in_10⁻⁶/K": null, "thermal_expansion_along_b_at_300_K_by_a_learned_potential_in_10⁻⁶/K": null, "thermal_expansion_along_c_at_300_K_by_a_learned_potential_in_10⁻⁶/K": null}, "structure": {"cell": {"a": 5.747}, "sites": [["Rb", "2a", 0, 0, 0]], "relaxed_in": "r²SCAN", "starting_structure": "a measured one from the Crystallography Open Database"}, "notes_on_the_results": {"notes": ["Thermal expansion, quasi-harmonic to first order, in the learned potential PET-OMat, which learned PBE. The potential itself relaxed the crystal, to 88.55 Å³ per atom, and every value here is for that structure, which DFT didn't relax. The expansion isn't settled, since some modes change so steeply with strain that the approximation fails by 300 K, as it does near a soft mode or in a very anharmonic crystal. Taken at face value it gives a mean linear coefficient of 827 × 10⁻⁶/K. The numbers that follow may be far off, and aren't counted as results. The phonons are on a dense mesh, with the crystal pulled and pushed a little. It leaves out electrons, spins, defects, melting and other changes of phase, and any anharmonicity beyond the modes' shift with strain.", "At 300 K the mean linear coefficient is 827 × 10⁻⁶/K. That is for the cell about which the crystal was pulled, since its energy at 0 K has no minimum near enough to be trusted."]}, "run_times": {"this_calculation": ["The learned potential PET-OMat, relaxation (1 atom): 10 s on 4 vCPUs (Intel Xeon).", "The learned potential PET-OMat, relaxation, and quasi-harmonic phonons in supercells (1-atom unit cell): 16 s on 4 vCPUs (Intel Xeon).", "Together these used 1.7 vCPU-minutes."]}}